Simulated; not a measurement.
{"formula": "Li2CoP2O7", "space_group": "C2/c", "property": "altermagnetism and spin splitting", "method": {"name": "r²SCAN+U (U = 2.3 eV on Co)", "program": "dft", "known_error": "Its classing of a given order agreed with a second analysis for all 137 antiferromagnets in our tests, and r²SCAN overstated the largest splitting by 40% in the one metal that we set against photoemission (Yang et al., arXiv:2405.12575)."}, "notes": ["These values belong to the calculated collinear order, which may well not be the real one, and another order would have others.", "In the calculated order, spins are opposed in all of the Co–Co pairs at 4.38 Å and in none at 4.90 Å. The real crystal's pattern can be another.", "The remaining notes are on the crystal's structure and ground state.", "In our tests on oxides, the gap in r²SCAN with a U missed measured ones by 0.5 eV on average, and was about as often too wide as too narrow.", "r²SCAN+U can choose the wrong magnetic order, or give one to a crystal that really has none."], "caution": "Some of these results are doubtful; see the notes after them.", "structure": {"cell": {"a": 15.334, "b": 4.902, "c": 8.765, "beta": 114.58}, "sites": [["Li", "8f", 0.1894, 0.1417, 0.0509], ["Co", "4a", 0, 0, 0], ["P", "8f", 0.1025, 0.3686, 0.313], ["O", "4e", 0, 0.5279, 0.25], ["O", "8f", 0.1004, 0.1525, 0.4373], ["O", "8f", 0.1044, 0.2339, 0.1569], ["O", "8f", 0.1783, 0.4189, 0.8872]], "relaxed_in": "r²SCAN+U (U = 2.3 eV on Co)", "starting_structure": "a calculated one from the Materials Project"}, "values": {"is_altermagnet": true, "largest_spin_moment_within_a_sphere_μB": 2.58, "wave_type": "d", "mean_splitting_in_the_top_1_eV_of_filled_states_eV": 0.019, "mean_splitting_in_the_bottom_1_eV_of_empty_states_eV": 0.001, "largest_splitting_in_those_filled_states_eV": 0.107, "is_clearly_below_other_sorts_of_order": false, "best_other_order_less_best_altermagnet_meV_per_magnetic_atom": 0.0}, "ground_state": {"method": "r²SCAN+U", "program": "dft", "energy_above_hull_meV_per_atom": 25, "magnetic_order": "antiferromagnetic"}, "notes_on_the_results": {"notes": ["It is an altermagnet, of d-wave type. No translation or inversion takes one spin's atoms to the other's, but a twofold rotation does. So the two spins' bands are split, with a sign that changes across two surfaces through Γ. Of the orders that were searched, the best that isn't an altermagnet lies within 0.5 meV per Co of it, which is too close to rank. That compares the best order of each sort on the structure and k-points of the search's rougher runs, and so leaves out what each gains by relaxing. An order that alternates from cell to cell is no altermagnet. For each of the 5 distinct ways to double the cell, the one that is most like this order was also run, with no atom moved from this order's own relaxed structure. The lowest of those, which alternates across the (110) planes, lies within 0.5 meV per Co of it, which is too close to rank. The energy that is given for the best other order counts the lowest of the doubled cells too.", "The splittings leave out spin–orbit coupling, and are between each band and the same band of the other spin at its k-point. A mean splitting is over a mesh of 251 k-points that is skewed to keep off the planes where symmetry allows no splitting. The largest splitting found in the top 1 eV of the filled states is 0.11 eV, between −0.99 and −0.88 eV from the valence top, at a point near k = (0.7, 0.24, −0.14). Bands are paired in order of energy, which understates a splitting where they cross. Here k is in the reciprocal axes of the conventional cell.", "The remaining notes are on the crystal's structure and ground state.", "Another structure of this formula, one from the Materials Project in space group P2_1, lies 16 meV per atom below the crystal."]}, "run_times": {"this_property": ["r²SCAN+U single point with band energies (24 atoms, 160 k-points, bands at 125 k-points, spin-polarised): 77 s on 16 vCPUs (Intel Xeon).", "r²SCAN+U single point, 6 runs (spin-polarised): from 25 s (24 atoms, 72 k-points) to 3.6 min (48 atoms, 36 k-points) on 16 vCPUs (Intel Xeon), summing to 6.7 min.", "Together these used 2.1 vCPU-hours."]}}